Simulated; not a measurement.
{"formula": "In8Te12S3", "space_group": "C2/c", "property": "band gap", "method": {"name": "HSE06, without phonons or spin–orbit coupling, but for the values that name the coupling", "program": "dft", "known_error": "In our tests on 150 semiconductors to which it gave 1 to 4 eV, HSE06 missed the measured gap by 0.3 eV on average, and was up to about 1 eV too narrow in ionic ones."}, "notes": ["HSE06's band edges were sought on its k-mesh, at points where the ground state's bands lie at or near their edges, and where its own levels pointed to a narrower gap. So a place that symmetry doesn't fix is usually taken from those bands, and is only rough.", "The change that spin–orbit coupling makes to the gap is from HSE06 made self-consistent with it.", "In our tests on 16 gaps under 4 eV, HSE06 with the coupling was 0.2 eV narrower than measured on average, and it can be 1 eV narrower in an ionic crystal.", "Coordinates of k are in the reciprocal axes of the conventional cell."], "structure": {"cell": {"a": 14.423, "b": 14.45, "c": 14.266, "beta": 91.04}, "sites": [["In", "8f", 0.099, 0.1409, 0.3449], ["In", "8f", 0.1352, 0.4075, 0.4133], ["In", "8f", 0.1405, 0.3799, 0.1063], ["In", "8f", 0.1703, 0.0995, 0.0945], ["Te", "8f", 0.0007, 0.1009, 0.9883], ["Te", "8f", 0.0043, 0.3427, 0.9742], ["Te", "8f", 0.1008, 0.4885, 0.7489], ["Te", "8f", 0.1493, 0.0163, 0.7478], ["Te", "8f", 0.2263, 0.2489, 0.8471], ["Te", "8f", 0.2433, 0.2474, 0.6034], ["S", "4e", 0, 0.2477, 0.25], ["S", "8f", 0.2402, 0.4987, 0.0172]], "relaxed_in": "r²SCAN+rVV10", "starting_structure": "a calculated one from the Open Quantum Materials Database"}, "values": {"band_gap_eV": 1.64, "gap_type": "direct", "valence_top_at": "near k = (0.48, 0, −0.01)", "conduction_bottom_at": "near k = (0.48, 0, −0.01)", "least_direct_gap_eV": 1.64, "band_gap_with_spin_orbit_eV": 1.55, "gap_type_with_spin_orbit": "indirect, but nearly direct", "least_direct_gap_with_spin_orbit_eV": 1.57}, "ground_state": {"method": "r²SCAN+rVV10", "program": "dft", "energy_above_hull_meV_per_atom": 0, "band_gap_eV": 1.3, "band_gap_with_spin_orbit_eV": 1.23, "magnetic_order": "none"}, "run_times": {"this_property": ["HSE06 single point with band energies, 2 runs (46 atoms, 4 k-points): 35 s (bands at 2 k-points) and 60 s (bands at 3 k-points) on 32 vCPUs (AMD EPYC).", "HSE06+SOC single point with band energies (46 atoms, 4 k-points, bands at 2 k-points): 7.3 min on 32 vCPUs (AMD EPYC).", "Together these used 4.8 vCPU-hours."]}}